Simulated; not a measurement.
{"formula": "SnTa2O6", "space_group": "C2/c", "property": "point defect", "of": {"defect": "W on Ta's site"}, "method": {"name": "r²SCAN supercell at one k-point, searched from several starting structures in PBEsol, relaxed in VASP, given its energies by single points in our DFT code, corrected for its size, and set against HSE06's band edges", "program": "VASP 6.6.1 for the supercells' structures, with our DFT code for their energies, our DFT code for the band edges and the permittivity, and pydefect 0.10.1 for the correction", "known_error": "Twenty donors' levels were 0.15 eV from measured ones on average, but the seven deeper than 0.1 eV were 0.4 off and the worst 1.4; formation energies were 0.5 eV off for Schottky and Frenkel pairs, nearly all in halides, and a like calculation of neutral oxygen vacancies was 0.8 eV off. All those tests but the oxygen vacancies' had VASP's energies for the supercells, and not our DFT code's. The cells weren't relaxed again in our DFT code, which would usually change the energies only slightly. A capture's relaxation and emission peak are more sensitive to that."}, "notes": ["Charges from +1 to −1 were calculated, in a supercell of 72 atoms whose images lie 10.4 Å apart. There, at one mean-value k-point, away from Γ, VASP relaxed nine defect structures with PBEsol, and then, with r²SCAN, the best at each charge that the defect held. A relaxation stops, often at its first step in the second functional, once it is predicted to gain under 4 meV more in the first or 8 meV in the second, and that gain is counted. One that runs out of steps may have up to 50 meV left. The size correction (after Kumagai and Oba) uses a static permittivity of 21 to 123 by axis.", "Where W has a partly filled d or f shell, its levels are less sure, since r²SCAN misplaces such a shell.", "Each charge's spin was chosen in PBEsol, at a k-point that splits degenerate levels, so a higher one may be the true one. Only the nearest neighbours are listed, so longer bonds may be left out. In such a compound of Ta, HSE06's gap may be too wide as well as too narrow, and the levels' depths err with it. The edges' error also passes into the formation energies of charged states, and of those with a shallow or localised carrier.", "The remaining notes are on the crystal's structure and ground state.", "The gap in r²SCAN is typically 20 to 30% too narrow, by our tests."], "structure": {"cell": {"a": 17.264, "b": 4.87, "c": 5.556, "beta": 91.38}, "sites": [["Sn", "4e", 0, 0.2289, 0.25], ["Ta", "8f", 0.1699, 0.2434, 0.6635], ["O", "8f", 0.073, 0.08, 0.5945], ["O", "8f", 0.1442, 0.4594, 0.928], ["O", "8f", 0.2188, 0.062, 0.3515]], "relaxed_in": "r²SCAN", "starting_structure": "a calculated one from the Materials Project"}, "values": {"host_band_gap_eV": 3.03, "stable_charges": [1, 0, -1], "transition_levels": [{"charges": "+1/0", "above_valence_band_eV": 2.02, "below_conduction_band_eV": 1.02}, {"charges": "0/-1", "above_valence_band_eV": 2.27, "below_conduction_band_eV": 0.76}], "formation_energy_with_fermi_level_at_valence_band_top_eV": {"+1": -1.38, "0": 0.63, "-1": 2.91}, "formation_energy_with_fermi_level_in_mid_gap_eV": 0.13, "growth_for_these_energies": {"favours_the_defect": "most", "chemical_potentials_from_elements_at_0_K_eV": {"W": -0.94, "Ta": -3.93}, "in_equilibrium_with": ["elemental Sn", "solid SnO₂ from the Materials Project", "solid W₁₇O₄₇ from the Materials Project"]}, "unpaired_electrons": {"+1": 0, "0": 1, "-1": 2}, "capture_of_a_carrier": {"charge_before": 0, "captures": "hole", "zero_phonon_line_eV": 2.02, "relaxation_energy_eV": 0.8, "mean_phonon_energy_meV": 85, "huang_rhys_factor": 9.5, "classical_barrier_to_nonradiative_capture_eV": 0.46, "emission_peak_if_radiative_eV": 1.21, "emission_width_at_300_K_eV": 0.64}}, "ground_state": {"method": "r²SCAN", "program": "our DFT code", "energy_above_hull_meV_per_atom": 0, "magnetic_order": "none"}, "notes_on_the_results": {"notes": ["Aligned by the mean electrostatic potential, HSE06's valence-band top lies 0.29 eV below r²SCAN's, and its conduction-band bottom 0.33 eV above r²SCAN's, whose gap is 2.42 eV with the supercell's settings. These values leave out spin–orbit coupling, which narrows the ground state's gap by 0.05 eV. Unless it is said below, a deep level stays put while those edges move, so its depth changes by that edge's shift.", "The formation energies and levels are from single points in our DFT code with r²SCAN, at the same k-point, on the structures that VASP relaxed: the perfect cell's and the defect's at charges of +1, 0 and −1. The elements' energies are our DFT code's too, as the chemical potentials are. The structures, the spins, the orbitals that decide which states count and the relaxation that follows a capture are VASP's. So are r²SCAN's own gap and band edges above, and the energy by which the perfect crystal traps a carrier, which therefore compares only roughly with the energies here.", "At a charge of +1, it has 6 O at 1.80 to 2.11 Å, where Ta had 6 O at 1.87 to 2.15 Å. At a charge of 0, with one unpaired electron and 72% of the atoms' spin on one W, it has 6 O at 1.80 to 2.11 Å, where Ta had 6 O at 1.87 to 2.15 Å. At a charge of −1, with two unpaired electrons and 72% of the atoms' spin on one W, it has 6 O at 1.89 to 2.13 Å, where Ta had 6 O at 1.87 to 2.15 Å.", "At a charge of 0 the defect can capture a hole from the valence-band top, which frees 2.02 eV. The atoms then move, by 1.8 amu^½ Å in mass-weighted distance, and give 0.80 eV to phonons, so the emission peaks at 1.21 eV. Of that relaxation, 0.32 eV is the correction for the cell's size, mostly for the ions' polarisation beyond it. The motion and its forces are only those within the cell. By the forces that set off that motion, the phonons' mean energy is 85 meV, and so the Huang–Rhys factor is 9.5. That makes the band 0.61 eV wide at half its height in the cold, and 0.64 eV at 300 K. The two states' parabolas cross 0.46 eV up, which is the classical barrier to capture without light. Any error in HSE06's gap passes into these energies. Stiff modes rule the phonons' mean energy, so the Huang–Rhys factor is a lower bound. The hole is taken from its band's edge, though by this method it first traps itself in this crystal, by 0.38 eV, which would lower the zero-phonon line by as much. In our tests in GaN, this method's emission peaks were 0.15 to 0.9 eV too low.", "O₂ is taken as no richer than at 1000 K and 1 bar, and all else is at 0 K. With the Fermi level less than 1.38 eV above the valence-band top, or less than 0.12 eV below the conduction-band bottom, its energy is below zero, so it would form until it had pushed the Fermi level back.", "The remaining notes are on the crystal's structure and ground state.", "The crystal's relaxation began in space group Cc with 18 atoms in the primitive cell, and ended within 0.03 Å of the higher symmetry of space group C2/c."]}, "run_times": {"this_property": ["Our DFT code, r²SCAN single point, 5 runs: from 8 s (18 atoms, 36 k-points) to 50 s (72 atoms, 1 k-point, charged cell) on 4 vCPUs, summing to 3.1 min.", "Our DFT code, HSE06 single point with band energies (18 atoms, 36 k-points, bands at 3 k-points): 67 s on 16 vCPUs (AMD EPYC).", "Our DFT code, r²SCAN single point with band energies (18 atoms, 100 k-points, bands at 4 k-points): 13 s on 4 vCPUs (AMD EPYC).", "Our DFT code, r²SCAN DFPT Γ-point phonons, permittivity and Born charges with their ground state (18 atoms, 72 k-points, further k-points of its own for the field's response): 49 s on 16 vCPUs (AMD EPYC).", "pydefect, finite-size charge corrections, 11 runs: 3 s each on 4 vCPUs (AMD EPYC), summing to 33 s.", "Its runs, timed or not, include those on the perfect crystal, and any on an element, but not those behind its hull of competing phases."]}}